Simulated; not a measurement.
{"formula": "Cu3Au3Zn2", "space_group": "Immm", "property": "optical response and colour of a metal", "method": {"name": "r²SCAN", "program": "dft", "known_error": "In our tests on 21 metals, its reflectance near 633 nm missed the measured one by 4 percentage points in the median, but by 19 to 28 in copper, TiN and AuAl₂, and in an earlier test by 38 in VN."}, "notes": ["The spectrum is that of independent particles, without local fields or spin–orbit coupling. The free electrons' damping isn't calculated, but taken as 0.1 eV. The transitions between bands are smeared by 0.1 eV, and their lifetimes, which would smooth peaks and dips, are left out.", "A reflectance is a flat surface's at normal incidence, and the colour is that of its mirror reflection in daylight. They and ε are means over polarisations. The film is free-standing and has that mean ε, and the sunlight is AM1.5G. The sphere is far smaller than the wavelength, and a value for a range is a mean over photon energy.", "r²SCAN puts the filled d bands of Cu and Au too high, so any transitions from them begin too low, in a true metal by some tenths of an eV.", "The lowest plasmon is taken as the first energy at which ε₁ rises through zero with an ε₂ under 2, or under 5 if that zero is sharp."], "values": {"unscreened_plasma_energy_of_free_electrons_eV": 7.14, "least_unscreened_plasma_energy_over_polarisations_eV": 6.24, "polarisation_of_plasmon_and_onset": "along a", "lowest_plasmon_eV": null, "interband_onset_eV": null, "reflectance_percent": {"450 nm": 52, "550 nm": 71, "633 nm": 87, "650 nm": 88}, "permittivity_at_633_nm": {"ε1": -16, "ε2": 5.1}, "interband_ε2": {"0.5 eV": 116, "0.75 eV": 85, "1 eV": 36, "1.25 eV": 17, "1.5 eV": 8.7, "2 eV": 4.4, "3 eV": 8.1, "5 eV": 4.7}, "plasmonic_quality_−ε1/ε2_at_633_nm": 3.2, "colour_CIELAB": {"L*": 88, "a*": 6, "b*": 18, "C*": 19}, "sunlight_absorbed_by_an_opaque_piece_percent": 20, "daylight_through_a_10_nm_film_percent": 46, "width_of_hyperbolic_range_eV": 0.0, "absorption_of_a_small_sphere_in_water_um2_per_um3": {"400 to 700 nm": 26, "700 to 1350 nm": 1.2}, "mean_interband_ε2_from_800_to_2500_nm": 50}, "structure": {"cell": {"a": 3.741, "b": 3.969, "c": 15.426}, "sites": [["Cu", "2a", 0, 0, 0], ["Cu", "4j", 0.5, 0, 0.3739], ["Au", "2c", 0.5, 0.5, 0], ["Au", "4j", 0.5, 0, 0.1311], ["Zn", "4i", 0, 0, 0.2526]], "relaxed_in": "r²SCAN", "starting_structure": "a calculated one from the Alexandria database"}, "ground_state": {"method": "r²SCAN", "program": "dft", "energy_above_hull_meV_per_atom": 21, "magnetic_order": "none"}, "notes_on_the_results": {"notes": ["The free electrons' plasma energy is 7.14 eV (7.7 along a, 7.4 along b and 6.2 along c). The plasmon is given for light polarised along a, where the crystal conducts best. That polarisation's ε₁ first rises through zero at 8.07 eV, but with an ε₂ of 2.9 that is too damped to count as a plasmon. With such a loss a zero counts only if its width is under a fifth of its energy, and this one's width is more than that energy. That polarisation has no plasmon up to 21 eV.", "Up to 8 eV, the mean ε₂ of the transitions between bands has a local peak of 8.8 at 3.4 eV. For light polarised along a, the ε₂ of the transitions between bands is already over 1 at 0.3 eV, the lowest energy that is looked at, so no onset is given.", "At 633 nm, depending on the polarisation, it reflects 84% along a, 86% along b and 89% along c, a contrast of 5 points.", "The absorption of a small sphere of it in water has no strong, clear peak between 0.5 and 5 eV, but rises to 96 μm² per μm³ by 5 eV. The sphere's plasmon needs ε₁ near −3.5 and a small ε₂.", "From 7.81 eV to 8 eV, the highest that is looked at, ε₁ is negative for one polarisation and positive for another. But to count as hyperbolic it has to be larger in size than ε₂ in both, and no such range is 0.05 eV wide. Within that stretch it comes nearest at 7.95 eV, where ε is −0.02 + 3.0i along a, −0.06 + 3.0i along b and 0.06 + 2.9i along c."]}, "run_times": {"this_property": ["r²SCAN single point with independent-particle optics (8 atoms, 512 k-points, 108 bands, k·p interpolation between the k-points): 2.2 min on 4 vCPUs (AMD EPYC)."]}}